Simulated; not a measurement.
{"formula": "Hf7ZrO16", "space_group": "P1", "property": "point defect", "of": {"defect": "Nb on Zr's site"}, "method": {"name": "HSE06 supercell at one k-point, with the atoms held where r²SCAN left them after a search in PBEsol, and corrected for its size", "program": "VASP 6.6.1, with our DFT code for the band gap and the permittivities, and pydefect 0.10.1 for the correction", "known_error": "Twenty donors' levels were 0.13 eV from measured ones on average, but the eight deeper than 0.1 eV were 0.3 off and the worst 1.2."}, "notes": ["Charges from +1 to −1 were calculated, in a supercell of 96 atoms whose images lie 10.1 Å apart. There, at one mean-value k-point, away from Γ, VASP relaxed nine defect structures with PBEsol, and then, with r²SCAN, the best at each charge that the defect held. A relaxation stops, often at its first step in the second functional, once it is predicted to gain under 4 meV more in the first or 8 meV in the second, and that gain is counted. One that runs out of steps may have up to 50 meV left. The size correction (after Kumagai and Oba) uses a static permittivity of 20 to 24 by axis.", "Where Nb has a partly filled d or f shell, its levels are less sure, since its structures and spins are r²SCAN's, and a hybrid too can misplace such a shell.", "Each charge's spin was chosen in PBEsol, at a k-point that splits degenerate levels, so a higher one may be the true one. Only the nearest neighbours are listed, so longer bonds may be left out.", "The remaining notes are on the crystal's structure and ground state.", "The gap in r²SCAN is typically 20 to 30% too narrow, by our tests."], "caution": "Some of these results are doubtful; see the notes after them.", "structure": {"cell": {"a": 7.137, "b": 7.146, "c": 7.276, "alpha": 119.25, "beta": 119.16, "gamma": 90.33}, "sites": [["Hf", "1a", 0, 0, 0], ["Hf", "1a", 0.0167, 0.0165, 0.4999], ["Hf", "1a", 0.0326, 0.5323, 0.5653], ["Hf", "1a", 0.0493, 0.5493, 0.065], ["Hf", "1a", 0.4997, 0.4991, 0.0001], ["Hf", "1a", 0.5324, 0.0313, 0.5646], ["Hf", "1a", 0.5497, 0.0486, 0.0646], ["Zr", "1a", 0.5174, 0.5161, 0.5013], ["O", "1a", 0.0004, 0.8604, 0.6645], ["O", "1a", 0.1216, 0.3709, 0.7642], ["O", "1a", 0.1782, 0.928, 0.3012], ["O", "1a", 0.1861, 0.5481, 0.398], ["O", "1a", 0.3207, 0.1787, 0.1639], ["O", "1a", 0.3693, 0.7268, 0.8975], ["O", "1a", 0.389, 0.1384, 0.8005], ["O", "1a", 0.4096, 0.6602, 0.2634], ["O", "1a", 0.5011, 0.359, 0.6654], ["O", "1a", 0.6224, 0.8726, 0.7653], ["O", "1a", 0.6784, 0.4272, 0.2992], ["O", "1a", 0.6877, 0.0481, 0.3991], ["O", "1a", 0.8202, 0.6811, 0.1643], ["O", "1a", 0.8688, 0.2279, 0.8988], ["O", "1a", 0.8918, 0.6402, 0.802], ["O", "1a", 0.9104, 0.1598, 0.2646]], "relaxed_in": "r²SCAN", "starting_structure": "an ordered model of a disordered alloy, made by putting other elements into a structure from the Materials Project or the Crystallography Open Database and relaxing it with the learned potential PET-OMat"}, "values": {"host_band_gap_eV": 5.91, "stable_charges": [1, 0, -1], "transition_levels": [{"charges": "+1/0", "above_valence_band_eV": 3.57, "below_conduction_band_eV": 2.33}, {"charges": "0/-1", "above_valence_band_eV": 4.19, "below_conduction_band_eV": 1.71}]}, "ground_state": {"method": "r²SCAN", "program": "our DFT code", "energy_above_hull_meV_per_atom": 20, "magnetic_order": "none"}, "notes_on_the_results": {"notes": ["VASP then ran HSE06 on three of the defect's structures and on the perfect cell, with the atoms held. Those are the states that were stable in r²SCAN or might become so, and the hybrid hasn't tested any other charge. The valence-band top is the perfect cell's highest level, moved by r²SCAN's step from its k-point to the true top, and the gap of 5.9 eV is HSE06's by our DFT code. These values leave out spin–orbit coupling, which narrows the ground state's gap by 0.04 eV.", "As the Fermi level rises through the gap, the defect's charge goes from +1 to 0, then −1. (+1/0) lies 3.57 eV above the valence-band top and 2.33 eV below the conduction-band bottom. (0/−1) lies 4.19 eV above the valence-band top and 1.71 eV below the conduction-band bottom.", "Counting from the valence-band top, the study from r²SCAN's energies, in the same gap, has (+1/0) at 3.72 eV; (0/−1) at 4.19 eV.", "At a charge of +1, it has 7 O at 1.92 to 2.24 Å, where Zr had 7 O at 2.04 to 2.26 Å. At a charge of 0, with one unpaired electron and 92% of the atoms' spin on one Nb, it has 7 O at 2.05 to 2.28 Å, where Zr had 7 O at 2.04 to 2.26 Å. At a charge of −1, with two unpaired electrons and 92% of the atoms' spin on one Nb, it has 7 O at 2.14 to 2.33 Å, where Zr had 7 O at 2.04 to 2.26 Å.", "HSE06 often makes so wide a gap too narrow, by a few tenths of an eV or, in the widest, by over 2 eV, so levels may lie further from one edge or both than is given, and one just inside the true gap may be missed."]}, "run_times": {"this_property": ["Our DFT code, r²SCAN single point (24 atoms, 48 k-points): 9 s on 16 vCPUs (AMD EPYC).", "Our DFT code, HSE06 single point with band energies (24 atoms, 3×3×3 k-mesh, bands at 3 k-points): 2.9 min on 16 vCPUs (AMD EPYC).", "Our DFT code, r²SCAN single point with band energies (24 atoms, 4×4×4 k-mesh, bands at 4 k-points): 17 s on 16 vCPUs (AMD EPYC).", "Our DFT code, r²SCAN DFPT Γ-point phonons, permittivity and Born charges with their ground state (24 atoms, 48 k-points, 48-point k-mesh for the density and further k-points of its own for the field's response): 2.4 min on 16 vCPUs (AMD EPYC).", "pydefect, finite-size charge corrections, 11 runs: 2 s each on 4 vCPUs, summing to 22 s.", "Its runs, timed or not, include those on the perfect crystal, and the semilocal search for the defect's structures."]}}